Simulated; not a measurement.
{"formula": "RbKCdPb", "space_group": "Ama2", "property": "electric field gradients and quadrupole couplings", "method": {"name": "r²SCAN", "program": "dft", "known_error": "In our tests on 74 crystals, 83 quadrupole couplings of various elements lay typically 10% from the measured ones, and within 25% four times in five, though small ones can be far off."}, "notes": ["The gradients are for atoms at rest. Vzz is the tensor's principal value of largest size. A coupling is the size of eQVzz/h, for the isotope's tabulated quadrupole moment Q (Stone, IAEA, INDC(NDS)-0833, 2021).", "Spin–orbit coupling is left out, which can move the gradients at and beside Pb. In our tests it moved some heavy elements' by next to nothing, and Bi's in Bi₂Se₃ by over half.", "We haven't compared a gradient at Pb with measurement, so the known error doesn't cover it.", "The remaining notes are on the crystal's structure and ground state.", "Without spin–orbit coupling, the gap in r²SCAN of a compound of Pb, Bi or Po can be far wider than the real one, as it is in PbTe and Bi₂Te₃."], "caution": "Some of these results are doubtful; see the notes after them.", "values": {"sites": {"Rb": {"Vzz_1e21_V_per_m2": -2.29, "asymmetry": 0.58, "isotope": "87Rb", "quadrupole_coupling_size_MHz": 7.39, "highest_NQR_line_MHz": 3.89}, "K": {"Vzz_1e21_V_per_m2": -0.93, "asymmetry": 0.51, "Vzz_axis": "towards a neighbouring Pb", "isotope": "39K", "quadrupole_coupling_size_MHz": 1.36, "highest_NQR_line_MHz": 0.708}, "Cd": {"Vzz_1e21_V_per_m2": -22.4, "asymmetry": 0.22}, "Pb": {"Vzz_1e21_V_per_m2": 13.6, "asymmetry": 0.99}}}, "structure": {"cell": {"a": 6.658, "b": 8.728, "c": 11.29}, "sites": [["Rb", "4b", 0.25, 0.1485, 0], ["K", "4b", 0.25, 0.1447, 0.3443], ["Cd", "4a", 0, 0, 0.6769], ["Pb", "4b", 0.25, 0.2654, 0.6691]], "relaxed_in": "r²SCAN", "starting_structure": "a calculated one, made by putting other elements into a structure from the Materials Project or the Crystallography Open Database and relaxing it with the learned potential PET-OMat"}, "ground_state": {"method": "r²SCAN", "program": "dft", "energy_above_hull_meV_per_atom": 3, "magnetic_order": "none"}, "notes_on_the_results": {"notes": ["Where the asymmetry is near 1, Vzz's sign and axis say little."]}, "run_times": {"this_property": ["r²SCAN single point with electric field gradients (8 atoms, 144 k-points): 36 s on 4 vCPUs (Intel Xeon)."]}}